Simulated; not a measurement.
{"formula": "Li2Tl3InI6", "space_group": "C2/m", "property": "Bader charges", "method": {"name": "r²SCAN+rVV10, with Bader's analysis of the density", "program": "our DFT code", "known_error": "In our tests on over 100 crystals, our DFT code's and VASP's mean charges of an element differed by 0.01 e in the median, and by about 0.3 e at most, in perchlorates, where our DFT code's match a calculation with all the electrons."}, "notes": ["Sites are numbered by element in the order of the structure's list, and are given only where an element's atoms differ by 0.05 e or more.", "A Bader charge is not an oxidation state: in a salt it's usually smaller, and in an alloy it also counts how the atoms share the space.", "Our own script averages the atoms' charges, and gives any maximum of the density on a bond between two like atoms of a non-metal or metalloid to those atoms.", "The values leave out spin–orbit coupling.", "The remaining notes are on the crystal's structure and ground state.", "Without spin–orbit coupling, the gap in r²SCAN+rVV10 of a halide of Tl or Pb is typically about 10% too narrow.", "With spin–orbit coupling a gap in r²SCAN+rVV10 is usually too narrow, so it needn't be nearer the real one than the gap without."], "values": {"mean_charges_e": {"Li": 0.92, "Tl": 0.58, "In": 0.62, "I": -0.7}, "charges_of_unlike_sites_e": {"I1": -0.68, "I2": -0.76, "I3": -0.65}, "mean_basin_volumes_Å3": {"Li": 4.5, "Tl": 33.5, "In": 30.6, "I": 49.4}}, "structure": {"cell": {"a": 20.37, "b": 4.64, "c": 9.54, "beta": 104.32}, "sites": [["Li", "4i", 0.3246, 0, 0.1547], ["Tl", "2a", 0, 0, 0], ["Tl", "4i", 0.3414, 0, 0.6698], ["In", "2c", 0, 0, 0.5], ["I", "4i", 0.1736, 0, 0.6129], ["I", "4i", 0.177, 0, 0.0661], ["I", "4i", 0.4746, 0, 0.2387]], "relaxed_in": "r²SCAN+rVV10", "starting_structure": "a calculated one from the Alexandria database"}, "ground_state": {"method": "r²SCAN+rVV10", "program": "our DFT code", "energy_above_hull_meV_per_atom": 44, "magnetic_order": "none"}, "run_times": {"this_property": ["Our DFT code, r²SCAN+rVV10 single point with Bader charges (12 atoms, 96 k-points): 19 s on 16 vCPUs (Intel Xeon)."]}}